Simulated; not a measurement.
{"series": "Ions by the loss of iPr from Ge(iPr)X3, in the gas", "what_changes": "the ligand X", "about": "These values are gathered from the members' own records, and the series may have further members that aren't given here. A pair of members is compared in the methods that have both. The methods disagree on it if two put it in opposite orders, each by more than any stated margin, and it's otherwise too close to tell if one is within that margin. Signs are counted likewise. A percentage is null where the mean size is within the margin. Agreement between methods doesn't show that they're right.", "quantities": [{"quantity": "the threshold at 0 K of dissociative attachment, with the electron on what is lost, in eV", "methods_and_checks": ["A threshold is the least energy that an electron has to bring for the parts at rest, with no barrier or resonance calculated, and a negative one means that the step gives out energy. Single points in PySCF, in a triple-zeta basis with diffuse functions (quadruple zeta for CCSD(T)), on ωB97X-D3(BJ) structures, with a shared spin–orbit shift and, unless the value is vertical, zero-point energy. A member may never have been made. Each ion has the lowest form that any start reached. Other isomers weren't searched for, and may lie lower. Thresholds of attachment aren't checked against measurements."], "members": [{"member": "e⁻ + GeH3(iPr) → GeH3 + iPr⁻ (X = H)", "ωB97M-V": 3.29, "PBE0-D3(BJ)": 3.3, "r²SCAN-D4": 3.14, "B2GP-PLYP-D3(BJ)": 3.37, "CCSD(T)": 3.31}, {"member": "e⁻ + GeMe3(iPr) → GeMe3 + iPr⁻ (X = Me)", "ωB97M-V": 3.43, "PBE0-D3(BJ)": 3.4, "r²SCAN-D4": 3.24, "B2GP-PLYP-D3(BJ)": 3.49, "CCSD(T)": 3.48}, {"member": "e⁻ + Ge(iPr)Cl3 → GeCl3 + iPr⁻ (X = Cl)", "ωB97M-V": 3.43, "PBE0-D3(BJ)": 3.42, "r²SCAN-D4": 3.24, "B2GP-PLYP-D3(BJ)": 3.54, "CCSD(T)": 3.52}], "agreement": {"margin": 0.05, "all methods": {"on_each_member's_sign": {"agree": 3, "disagree": 0}, "on_each_pair's_order": {"agree": 2, "disagree": 0, "too_close_to_tell": 1}}, "PBE0-D3(BJ) against ωB97M-V": {"on_each_member's_sign": {"agree": 3, "disagree": 0}, "on_each_pair's_order": {"agree": 2, "disagree": 0, "too_close_to_tell": 1}, "mean_difference": -0.01, "mean_absolute_difference_as_percent_of_the_mean_size": 0.5, "mean_absolute_difference_in_changes_between_members_as_percent_of_their_mean_size": 28.6}, "r²SCAN-D4 against ωB97M-V": {"on_each_member's_sign": {"agree": 3, "disagree": 0}, "on_each_pair's_order": {"agree": 2, "disagree": 0, "too_close_to_tell": 1}, "mean_difference": -0.177, "mean_absolute_difference_as_percent_of_the_mean_size": 5.2, "mean_absolute_difference_in_changes_between_members_as_percent_of_their_mean_size": 28.6}, "B2GP-PLYP-D3(BJ) against ωB97M-V": {"on_each_member's_sign": {"agree": 3, "disagree": 0}, "on_each_pair's_order": {"agree": 2, "disagree": 0, "too_close_to_tell": 1}, "mean_difference": 0.0833, "mean_absolute_difference_as_percent_of_the_mean_size": 2.5, "mean_absolute_difference_in_changes_between_members_as_percent_of_their_mean_size": 35.7}, "CCSD(T) against ωB97M-V": {"on_each_member's_sign": {"agree": 3, "disagree": 0}, "on_each_pair's_order": {"agree": 2, "disagree": 0, "too_close_to_tell": 1}, "mean_difference": 0.0533, "mean_absolute_difference_as_percent_of_the_mean_size": 1.6, "mean_absolute_difference_in_changes_between_members_as_percent_of_their_mean_size": 50.0}}}, {"quantity": "the threshold at 0 K of dissociative ionisation, in eV", "methods_and_checks": ["A threshold is the least energy that an electron has to bring for the parts at rest, with no barrier or resonance calculated, and a negative one means that the step gives out energy. Single points in PySCF, in a triple-zeta basis with diffuse functions (quadruple zeta for CCSD(T)), on ωB97X-D3(BJ) structures, with a shared spin–orbit shift and, unless the value is vertical, zero-point energy. A member may never have been made. Each ion has the lowest form that any start reached. Other isomers weren't searched for, and may lie lower. The check that follows covers only the members that are marked as within it. On 16 measured thresholds of dissociative ionisation (of halomethanes, three hydrides and three carbonyls), ωB97M-V is off by a mean of 0.25 eV (2.1%), which passes the limit of 3% that was set beforehand, as do its trends."], "members": [{"member": "e⁻ + GeH3(iPr) → GeH3⁺ + iPr + 2 e⁻ (X = H)", "ωB97M-V": 10.89, "PBE0-D3(BJ)": 10.9, "r²SCAN-D4": 10.88, "B2GP-PLYP-D3(BJ)": 10.92, "CCSD(T)": 11.05}, {"member": "e⁻ + GeMe3(iPr) → GeMe3⁺ + iPr + 2 e⁻ (X = Me)", "ωB97M-V": 9.37, "PBE0-D3(BJ)": 9.26, "r²SCAN-D4": 9.18, "B2GP-PLYP-D3(BJ)": 9.4, "CCSD(T)": 9.58}, {"member": "e⁻ + Ge(iPr)Cl3 → GeCl3⁺ + iPr + 2 e⁻ (X = Cl)", "ωB97M-V": 11.63, "PBE0-D3(BJ)": 11.54, "r²SCAN-D4": 11.42, "B2GP-PLYP-D3(BJ)": 11.65, "CCSD(T)": 11.73}], "agreement": {"margin": 0.05, "all methods": {"on_each_member's_sign": {"agree": 3, "disagree": 0}, "on_each_pair's_order": {"agree": 3, "disagree": 0}}, "PBE0-D3(BJ) against ωB97M-V": {"on_each_member's_sign": {"agree": 3, "disagree": 0}, "on_each_pair's_order": {"agree": 3, "disagree": 0}, "mean_difference": -0.0633, "mean_absolute_difference_as_percent_of_the_mean_size": 0.7, "mean_absolute_difference_in_changes_between_members_as_percent_of_their_mean_size": 5.3}, "r²SCAN-D4 against ωB97M-V": {"on_each_member's_sign": {"agree": 3, "disagree": 0}, "on_each_pair's_order": {"agree": 3, "disagree": 0}, "mean_difference": -0.137, "mean_absolute_difference_as_percent_of_the_mean_size": 1.3, "mean_absolute_difference_in_changes_between_members_as_percent_of_their_mean_size": 8.8}, "B2GP-PLYP-D3(BJ) against ωB97M-V": {"on_each_member's_sign": {"agree": 3, "disagree": 0}, "on_each_pair's_order": {"agree": 3, "disagree": 0}, "mean_difference": 0.0267, "mean_absolute_difference_as_percent_of_the_mean_size": 0.3, "mean_absolute_difference_in_changes_between_members_as_percent_of_their_mean_size": 0.4}, "CCSD(T) against ωB97M-V": {"on_each_member's_sign": {"agree": 3, "disagree": 0}, "on_each_pair's_order": {"agree": 3, "disagree": 0}, "mean_difference": 0.157, "mean_absolute_difference_as_percent_of_the_mean_size": 1.5, "mean_absolute_difference_in_changes_between_members_as_percent_of_their_mean_size": 4.9}}}, {"quantity": "the threshold at 0 K of dissociative attachment, with the electron on what remains, in eV", "methods_and_checks": ["A threshold is the least energy that an electron has to bring for the parts at rest, with no barrier or resonance calculated, and a negative one means that the step gives out energy. Single points in PySCF, in a triple-zeta basis with diffuse functions (quadruple zeta for CCSD(T)), on ωB97X-D3(BJ) structures, with a shared spin–orbit shift and, unless the value is vertical, zero-point energy. A member may never have been made. Each ion has the lowest form that any start reached. Other isomers weren't searched for, and may lie lower. Thresholds of attachment aren't checked against measurements."], "members": [{"member": "e⁻ + GeH3(iPr) → GeH3⁻ + iPr (X = H)", "ωB97M-V": 1.36, "PBE0-D3(BJ)": 1.32, "r²SCAN-D4": 1.14, "B2GP-PLYP-D3(BJ)": 1.5, "CCSD(T)": 1.47}, {"member": "e⁻ + GeMe3(iPr) → GeMe3⁻ + iPr (X = Me)", "ωB97M-V": 1.92, "PBE0-D3(BJ)": 1.89, "r²SCAN-D4": 1.69, "B2GP-PLYP-D3(BJ)": 1.98, "CCSD(T)": 1.99}, {"member": "e⁻ + Ge(iPr)Cl3 → GeCl3⁻ + iPr (X = Cl)", "ωB97M-V": -0.73, "PBE0-D3(BJ)": -0.73, "r²SCAN-D4": -0.89, "B2GP-PLYP-D3(BJ)": -0.62, "CCSD(T)": -0.55}], "agreement": {"margin": 0.05, "all methods": {"on_each_member's_sign": {"agree": 3, "disagree": 0}, "on_each_pair's_order": {"agree": 3, "disagree": 0}}, "PBE0-D3(BJ) against ωB97M-V": {"on_each_member's_sign": {"agree": 3, "disagree": 0}, "on_each_pair's_order": {"agree": 3, "disagree": 0}, "mean_difference": -0.0233, "mean_absolute_difference_as_percent_of_the_mean_size": 1.7, "mean_absolute_difference_in_changes_between_members_as_percent_of_their_mean_size": 1.5}, "r²SCAN-D4 against ωB97M-V": {"on_each_member's_sign": {"agree": 3, "disagree": 0}, "on_each_pair's_order": {"agree": 3, "disagree": 0}, "mean_difference": -0.203, "mean_absolute_difference_as_percent_of_the_mean_size": 15.2, "mean_absolute_difference_in_changes_between_members_as_percent_of_their_mean_size": 2.6}, "B2GP-PLYP-D3(BJ) against ωB97M-V": {"on_each_member's_sign": {"agree": 3, "disagree": 0}, "on_each_pair's_order": {"agree": 3, "disagree": 0}, "mean_difference": 0.103, "mean_absolute_difference_as_percent_of_the_mean_size": 7.7, "mean_absolute_difference_in_changes_between_members_as_percent_of_their_mean_size": 3.0}, "CCSD(T) against ωB97M-V": {"on_each_member's_sign": {"agree": 3, "disagree": 0}, "on_each_pair's_order": {"agree": 3, "disagree": 0}, "mean_difference": 0.12, "mean_absolute_difference_as_percent_of_the_mean_size": 9.0, "mean_absolute_difference_in_changes_between_members_as_percent_of_their_mean_size": 4.2}}}]}